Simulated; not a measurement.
{"formula": "Sc2Ir12P7", "space_group": "P-6", "property": "electric field gradients and quadrupole couplings", "method": {"name": "r²SCAN", "program": "dft", "known_error": "These runs use's own PAW data, which differ from the ground state's."}, "notes": ["The gradients are for atoms at rest. Vzz is the tensor's principal value of largest size. A coupling is the size of eQVzz/h, for the isotope's tabulated quadrupole moment Q (Stone, IAEA, INDC(NDS)-0833, 2021). A site's number counts its element's sites in the structure's order.", "Spin–orbit coupling is left out, which can move the gradients at and beside Ir. In our tests it moved some heavy elements' by next to nothing, and Bi's in Bi₂Se₃ by over half."], "caution": "Some of these results are doubtful; see the notes after them.", "structure": {"cell": {"a": 9.614, "c": 3.818}, "sites": [["Sc", "1a", 0, 0, 0], ["Sc", "1d", "1/3", "2/3", 0.5], ["Ir", "3j", 0.1292, 0.4063, 0], ["Ir", "3j", 0.4, 0.2269, 0], ["Ir", "3k", 0.0487, 0.7956, 0.5], ["Ir", "3k", 0.5066, 0.0568, 0.5], ["P", "1e", "2/3", "1/3", 0], ["P", "3j", 0.0784, 0.6134, 0], ["P", "3k", 0.2584, 0.0487, 0.5]], "relaxed_in": "r²SCAN", "starting_structure": "a guess, made by putting other elements into another crystal's structure, and relaxing or resizing it with learned potentials"}, "values": {"sites": {"Sc1": {"Vzz_1e21_V_per_m2": -0.68, "asymmetry": 0.0, "isotope": "45Sc", "quadrupole_coupling_size_MHz": 3.63, "highest_NQR_line_MHz": 0.778}, "Sc2": {"Vzz_1e21_V_per_m2": -0.71, "asymmetry": 0.0, "isotope": "45Sc", "quadrupole_coupling_size_MHz": 3.76, "highest_NQR_line_MHz": 0.805}, "Ir1": {"Vzz_1e21_V_per_m2": -7.56, "asymmetry": 0.06, "Vzz_axis": "at right angles to c", "isotope": "191Ir", "quadrupole_coupling_size_MHz": 149, "highest_NQR_line_MHz": 74.7}, "Ir2": {"Vzz_1e21_V_per_m2": -5.46, "asymmetry": 0.62, "Vzz_axis": "at right angles to c (towards a neighbouring P)", "isotope": "191Ir", "quadrupole_coupling_size_MHz": 108, "highest_NQR_line_MHz": 57.2}, "Ir3": {"Vzz_1e21_V_per_m2": -11.0, "asymmetry": 0.48, "Vzz_axis": "at right angles to c", "isotope": "191Ir", "quadrupole_coupling_size_MHz": 218, "highest_NQR_line_MHz": 113}, "Ir4": {"Vzz_1e21_V_per_m2": 5.8, "asymmetry": 0.41, "Vzz_axis": "along c", "isotope": "191Ir", "quadrupole_coupling_size_MHz": 114, "highest_NQR_line_MHz": 58.8}, "P1": {"Vzz_1e21_V_per_m2": 8.88, "asymmetry": 0.0}, "P2": {"Vzz_1e21_V_per_m2": -3.27, "asymmetry": 0.91}, "P3": {"Vzz_1e21_V_per_m2": 4.08, "asymmetry": 0.48}}}, "ground_state": {"method": "r²SCAN", "program": "dft", "energy_above_hull_meV_per_atom": 60, "magnetic_order": "none"}, "notes_on_the_results": {"notes": ["By Löwdin's projections in the DFT code, Ir1's d orbitals hold 8.10 electrons, and dxy + dx²−y² − (dxz + dyz)/2 − dz² is +0.15, with z along the axis of Vzz; Ir3's d orbitals hold 8.10 electrons, and dxy + dx²−y² − (dxz + dyz)/2 − dz² is +0.17, with z along the axis of Vzz; Ir4's d orbitals hold 8.12 electrons, and dxy + dx²−y² − (dxz + dyz)/2 − dz² is +0.07, with z along the axis of Vzz. These counts move charge from anions to cations, so they compare only between sites with like neighbours, and to about 0.03 electron. A positive imbalance makes Vzz more positive, but uneven p orbitals, which aren't counted, often outweigh it.", "The gradient at Ir1, Ir2, Ir3 and Ir4 is less sure than the known error says.", "At Sc1, Sc2, P1, P2 and P3, a coarser mesh of k-points may change the gradient by up to a quarter, or by 0.04 × 10²¹ V/m² where it is small.", "Where the asymmetry is near 1, Vzz's sign and axis say little."]}, "run_times": {"this_property": ["r²SCAN single point with electric field gradients (21 atoms, 833 k-points): 4.3 min on 4 vCPUs (Intel Xeon).", "r²SCAN single point with electric field gradients on a coarser k-mesh as a check (21 atoms, 325 k-points): 1.8 min on 4 vCPUs (Intel Xeon).", "r²SCAN single point (21 atoms, 325 k-points): 41 s on 16 vCPUs (Intel Xeon).", "Together these used 35 vCPU-minutes."]}}